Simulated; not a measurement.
{"formula": "Sr2CaPtO6", "space_group": "P2_1/c", "property": "magnetic moments under pressure", "method": {"name": "r²SCAN, from cells of slightly less and more volume with the shape and atoms relaxed, at 0 K", "program": "dft", "known_error": "In our tests of r²SCAN on three strongly magnetic metals, the net moment's fall with pressure was within 12% of the measured one in two of them, but three times too small in YFe₂, and in 29 crystals whose d ln m/d ln V was 1 or more, another meta-GGA found no magnetic order in half, and typically differed by a factor of two in the rest."}, "notes": ["The values leave out spin–orbit coupling.", "The remaining notes are on the crystal's structure and ground state.", "Without a U, r²SCAN can turn an insulating oxide or halide with moments into a metal.", "The magnetic orders were compared without spin–orbit coupling, which is strong on Pt, and can change which is lowest.", "r²SCAN can give a metal moments that are too large, or that the real one lacks, and can choose the wrong order."], "caution": "The crystal's structure or ground state is in some doubt; see the notes after the results.", "values": {"log_moment_slope_with_log_volume": 0.04, "hydrostatic_bulk_modulus_GPa": 123}, "structure": {"cell": {"a": 5.76, "b": 5.857, "c": 9.974, "beta": 124.85}, "sites": [["Sr", "4e", 0.2597, 0.0439, 0.75], ["Ca", "2a", 0, 0, 0], ["Pt", "2d", 0.5, 0, 0.5], ["O", "4e", 0.1921, 0.0215, 0.2696], ["O", "4e", 0.2682, 0.6917, 0.0391], ["O", "4e", 0.3558, 0.229, 0.0436]], "relaxed_in": "r²SCAN", "starting_structure": "a calculated one from the Alexandria database"}, "ground_state": {"method": "r²SCAN", "program": "dft", "energy_above_hull_meV_per_atom": 26, "magnetic_order": "ferromagnetic"}, "notes_on_the_results": {"notes": ["With 2% less and more volume (steps of 0.02 in ln V), and the shape and atoms relaxed, in the same magnetic order, the pressure changes by +2.57 and −2.34 GPa, which is a bulk modulus of 123 GPa. Each 1% of volume changes a by 0.30%, b by 0.38% and c by 0.30%, and the angles too.", "The integral of the spin density's size, which is 0.21 μB per atom, changes by −0.08% when squeezed and by +0.08% when stretched, so d ln m/d ln V is 0.04. The net moment doesn't change.", "The remaining notes are on the crystal's structure and ground state.", "Spin–orbit coupling takes the ground state's density of states at the Fermi level from 0.38 to 0.26 per eV per atom.", "By the formula's charges, its Pt has four 5d electrons, and in an octahedron spin–orbit coupling usually leaves such an ion with no moment (J = 0). So the real crystal may well have no moments on Pt, and no order of them. In our tests K₂OsBr₆ and Ba₂YIrO₆ kept their moments even with the coupling, though both are really non-magnetic (Warzanowski et al., doi:10.1103/PhysRevB.108.125120, 2023; and Hammerath et al., arXiv:1707.06027, 2017)."]}, "run_times": {"this_property": ["r²SCAN relaxation in a fixed cell, 7 runs (20 atoms, 336 k-points, spin-polarised): from 52 s to 1.8 min (both of those: 2 steps) on 16 vCPUs, summing to 9.6 min."]}}